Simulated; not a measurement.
{"material": "amorphous Cu₅₈Zr₄₂", "nominal_atomic_percent": {"Cu": 58.0, "Zr": 42.0}, "how_its_cells_were_made": "The learned potential PET-MAD-S 1.6 cooled 6 melts of about 100 atoms (starting temperature 1600 to 2000 K) at 13 to 16 K/ps, with its pressure corrected to DFT's, to 45% of their starting temperature, and then to 300 K in a few ps. VASP, in r²SCAN at one k-point, without spin, then relaxed each glass's atoms and volume at 0 K. So fast a quench leaves more disorder than a real glass has, and the composition may really crystallise or unmix.", "cell": "Number 5 of 6. One cell's values scatter about the glass's.", "atoms_in_the_cell": {"Cu": 58, "Zr": 42}, "structure": {"method": "A learned potential's quench, relaxed in r²SCAN by VASP.", "cubic_cell_side_angstrom": 11.806, "positions_angstrom": {"Cu": [[10.09, 1.06, 7.05], [7.25, 6.85, 7.6], [2.44, 8.64, 0.88], [8.12, 8.05, 2.99], [1.18, 7.03, 2.82], [10.09, 6.42, 10.79], [5.57, 0.98, 8.1], [10.73, 8.19, 3.86], [7.91, 9.72, 11.13], [11.36, 3.13, 6.55], [11.39, 7.81, 7.13], [0.99, 3.98, 8.63], [4.82, 2.22, 6.02], [5.74, 4.55, 2.7], [6.46, 3.53, 7.43], [2.37, 5.42, 4.46], [10.56, 3.91, 2.16], [5.05, 6.8, 0.03], [8.84, 3.16, 6.69], [5.15, 0.61, 4.25], [2.08, 8.56, 7.74], [8.43, 9.8, 4.51], [11.46, 11.14, 0.5], [11.6, 1.4, 10.83], [1.93, 2.38, 10.42], [1.13, 6.59, 0.31], [3.3, 9.71, 5.64], [1.24, 4.53, 2.03], [7.84, 5.15, 6.0], [8.01, 3.02, 2.02], [0.55, 8.9, 11.22], [6.16, 2.89, 9.79], [5.96, 6.97, 2.64], [0.27, 10.17, 4.29], [10.53, 2.71, 8.96], [4.6, 8.71, 1.71], [8.79, 2.74, 10.99], [3.11, 0.73, 6.63], [10.11, 8.79, 11.57], [1.67, 10.88, 1.83], [0.64, 2.66, 3.69], [2.71, 9.22, 3.27], [6.76, 9.86, 1.61], [0.34, 9.83, 8.86], [8.94, 4.8, 0.51], [7.33, 9.23, 6.53], [3.66, 3.27, 0.86], [5.2, 10.98, 6.4], [0.68, 5.54, 6.63], [0.19, 9.05, 1.89], [11.6, 0.36, 2.93], [6.62, 7.23, 5.03], [0.19, 0.8, 5.51], [9.96, 11.52, 4.49], [4.05, 7.45, 4.47], [1.28, 10.64, 6.57], [6.47, 7.99, 9.75], [5.72, 2.1, 1.9]], "Zr": [[10.24, 5.21, 7.84], [9.2, 8.22, 9.02], [5.67, 9.6, 4.07], [1.43, 1.77, 1.24], [8.29, 5.44, 3.25], [9.99, 11.27, 9.95], [4.95, 5.15, 5.67], [4.22, 11.69, 1.73], [3.78, 2.98, 8.4], [4.38, 1.21, 10.81], [2.72, 4.9, 10.77], [11.37, 4.12, 11.14], [3.5, 6.02, 2.02], [7.64, 7.28, 0.37], [3.25, 7.88, 10.2], [2.38, 0.11, 4.17], [5.32, 5.6, 9.32], [7.54, 0.41, 3.07], [9.86, 2.28, 4.4], [7.05, 10.57, 8.73], [0.49, 6.95, 9.43], [2.94, 5.9, 7.78], [5.1, 9.91, 11.16], [11.36, 5.22, 4.35], [9.17, 7.46, 5.75], [1.99, 11.06, 10.9], [6.28, 4.14, 0.2], [3.64, 2.94, 3.46], [8.05, 5.09, 9.6], [6.83, 3.0, 4.57], [7.54, 0.31, 5.99], [2.06, 3.19, 5.98], [0.87, 1.04, 8.28], [7.21, 0.48, 11.73], [3.51, 10.73, 8.46], [10.56, 6.73, 1.61], [9.47, 10.15, 1.96], [10.3, 10.28, 6.83], [4.93, 8.17, 7.19], [8.12, 1.68, 8.72], [9.93, 1.44, 1.18], [1.43, 7.84, 5.28]]}}, "density": {"method": "The volume that VASP's r²SCAN gave after the learned potential's quench.", "known_error": "Against 31 measured amorphous metals it was 3% high on average, and its root-mean-square error in a change was 9%.", "g_per_cm3": 7.58}, "resistivity": {"method": "Calculated by the Kubo–Greenwood formula, in r²SCAN without spin, by our plane-wave PAW DFT code, at 500 eV on a shifted 3×3×3 mesh. The formula's delta function is broadened to a half-width of 0.1 eV at 1/e of its height. The conductivity is averaged over the axes. The structure is VASP's relaxed one, with no thermal motion, so the temperature enters only by the Fermi function. Spin–orbit coupling, localisation beyond the cell, and a real sample's impurities, voids and surfaces are left out.", "known_error": "It narrowly missed our bar on 93 measured amorphous metals with under 40% of Mn, Fe and Co. It was about 10% low on average, and the root-mean-square error of the logarithm was 26% (32% among films), against 53% for one constant. By a split made afterwards, the 71 that are based on transition metals give 21% against 28%, with 83% of clearly different pairs in the right order, where our bar is 85%. All ten that measure over 300 µΩ cm came out at 0.4 to 0.7 of that. Only one of the 93 held nitrogen, and none was a boride or phosphide of an early transition metal.", "at_300_k_microohm_cm": 177.0, "at_other_broadenings_microohm_cm": {"0.05 eV": 180.0, "0.2 eV": 170.0, "0.4 eV": 162.0}, "notes_on_the_results": {"cautions": ["Among the checked alloys that were calculated at 100 to 200 µΩ cm, one constant did as well as this method (22%), so a small difference from another such alloy may not be real."]}}, "density_of_states": {"method": "Our sums over the same levels, in r²SCAN without spin, by our plane-wave PAW DFT code, each broadened by exp(−x²/s²) with s = 0.15 eV, and counting both spins.", "known_error": "It wasn't checked against measurements. A measured Sommerfeld coefficient is larger than the bare one, by the electrons' coupling to vibrations and spins.", "at_the_fermi_level_per_ev_and_atom": 0.7}, "run_times": ["r²SCAN ground state and Kubo–Greenwood sums in our DFT code (100 atoms): 386 s on 16 vCPUs (AMD EPYC)."]}